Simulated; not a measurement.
{"formula": "SrGd2O4", "space_group": "Pnma", "property": "relaxed structure and formation energy", "method": {"name": "r²SCAN", "program": "dft", "known_error": "On oxides and halides in our tests, it missed measured formation enthalpies by 0.07 eV per atom and volumes by 1% on average. Its competing phases and elements may have used one too. Put on one zero, their energies agreed within 0.13 meV per atom in nine of ten, but about one magnetic run in fifty ended in another state."}, "notes": ["The hull is built from a list of measured and predicted phases of these elements, in the same method. Most of those were relaxed by a learned potential and then loosely by DFT, which in a few left the potential's cell as it was.", "A label such as Gd1 counts that element's sites, in the structure's order.", "Our list of phases has no other structure of this formula, so none was compared.", "The gap in r²SCAN is typically 20 to 30% too narrow, by our tests.", "r²SCAN can choose the wrong magnetic order, or give one to a crystal that really has none."], "values": {"formation_energy_eV_per_atom": -3.509, "energy_above_hull_meV_per_atom": 0, "cohesive_energy_eV_per_atom": 6.54, "band_gap_eV": 3.98, "gap_is_direct": true, "least_direct_gap_eV": 3.98, "density_g_per_cm3": 7.31, "volume_Å3_per_atom": 15.13, "magnetic_order": "antiferromagnetic", "kind_of_order_is_decided_in_this_method": true, "net_moment_μB_per_formula_unit": 0.0, "dimensions_of_bonding": 3, "is_polar": false, "nearest_neighbours_Å": {"Gd–O": 2.24, "Sr–O": 2.63}, "neighbours": {"Sr": "8 O at 2.63 to 2.94 Å", "Gd1 and Gd2": "6 O at 2.24 to 2.41 Å [GdO₆ octahedron, angles 79 to 112°]", "O1": "3 Gd (2 at 2.24 and 1 at 2.28 Å) and 2 Sr at 2.74 and 2.94 Å", "O2": "3 Gd (1 at 2.36 and 2 at 2.41 Å) and 2 Sr at 2.63 Å", "O3 and O4": "3 Gd at 2.29 to 2.37 Å and 2 Sr at 2.64 to 2.72 Å"}, "shortest_distances_of_other_pairs_Å": {"Sr–Gd": 3.35, "Sr–Sr": 3.47, "Gd–Gd": 3.47}, "lowest_mixture_of_other_formulas": [{"formula": "Gd2O3", "space_group": "Ia-3", "share_of_atoms": 0.714, "formation_energy_eV_per_atom": -3.722, "structure_is_from": "the Materials Project"}, {"formula": "SrO", "space_group": "Fm-3m", "share_of_atoms": 0.286, "formation_energy_eV_per_atom": -2.976, "structure_is_from": "the Materials Project"}], "energy_above_that_mixture_meV_per_atom": -1}, "measured": ["Measured at an unlisted temperature: a = 10.123 Å, b = 3.472 Å and c = 12.048 Å (Yang et al., Journal of Alloys and Compounds 353, 301, 2003; COD 1532402). The relaxed volume is 0.1% larger. In the measured cell, the relaxed fractional coordinates put every atom within 0.21 Å of its measured place. One Sr atom's 8 nearest O in the measured crystal lie at a mean of 2.62 Å, and in the relaxed one the same atoms lie at a mean of 2.71 Å. One Gd atom's 6 nearest O in the measured crystal lie at a mean of 2.41 Å, and in the relaxed one the same atoms lie at a mean of 2.34 Å. Either the calculation or the measurement may be at fault, since published coordinates are often much less sure than the cell.", "Measured: volume 15.12 Å³/atom (diffraction)."], "structure": {"cell": {"a": 10.13, "b": 3.47, "c": 12.055}, "sites": [["Sr", "4c", 0.2507, 0.25, 0.1487], ["Gd", "4c", 0.4177, 0.25, 0.3888], ["Gd", "4c", 0.4255, 0.25, 0.8876], ["O", "4c", 0.0094, 0.25, 0.284], ["O", "4c", 0.1302, 0.25, 0.5185], ["O", "4c", 0.2145, 0.25, 0.8195], ["O", "4c", 0.4274, 0.25, 0.5793]], "relaxed_in": "r²SCAN", "before_relaxation": {"source": "a measured one from the Crystallography Open Database", "space_group": "Pnma", "cell": {"a": 10.123, "b": 3.472, "c": 12.048}, "sites": [["Sr", "4c", 0.2488, 0.25, 0.1473], ["Gd", "4c", 0.416, 0.25, 0.3893], ["Gd", "4c", 0.4257, 0.25, 0.8877], ["O", "4c", 0.018, 0.25, 0.2824], ["O", "4c", 0.1437, 0.25, 0.5281], ["O", "4c", 0.2176, 0.25, 0.8112], ["O", "4c", 0.4068, 0.25, 0.5815]]}}, "notes_on_the_results": {"notes": ["DFT reaches this structure both by itself and after a learned potential has taken the relaxation's first steps. No distortion of lower symmetry was looked for, except any that an order of spins or orbitals brings, so the crystal may be unstable against one.", "Through its 8 O, Sr shares faces with 2 Sr and 2 Gd, edges with 5 Gd, and corners with 2 Sr and 8 Gd. Through its 6 O, Gd1 shares faces with 2 Sr, edges with 4 Gd, and corners with 6 Sr and 4 Gd (Gd–O–Gd 114 to 129°). Through its 6 O, Gd2 shares edges with 5 Sr and 4 Gd, and corners with 2 Sr and 4 Gd (Gd–O–Gd 114 to 129°).", "The formation energy is relative to fcc Sr (ferromagnetic in r²SCAN, unlike the real metal; the moments lower that metal by about 8 meV per Sr atom), ferromagnetic hcp Gd and O₂ molecules.", "The relaxed crystal is itself among the listed phases, one from the Materials Project, and the Materials Project or the COD lists a sample in its space group.", "The band gap is direct, at Γ."]}, "run_times": {"relaxation_and_ground_state": ["The learned potential PET-OMat, first guess at the structure, which DFT may not use (28 atoms): 11 s on 4 vCPUs (AMD EPYC).", "r²SCAN single point, 14 runs (28 atoms, spin-polarised): from 27 s (24 k-points, light settings) to 2.5 min (108 k-points) on 4 vCPUs, summing to 11 min.", "r²SCAN single point, 44 runs (spin-polarised): from 8 s (28 atoms, 24 k-points, light settings) to 61 s (28 atoms, 108 k-points) on 16 vCPUs (AMD EPYC), summing to 11 min.", "r²SCAN relaxation, 2 runs (28 atoms, spin-polarised): 60 s (24 k-points, 5 steps) and 76 s (20 k-points, 6 steps) on 4 vCPUs (Intel Xeon 6975P-C).", "r²SCAN single point with band energies (28 atoms, 108 k-points, bands at 52 k-points, spin-polarised): 5.4 min on 4 vCPUs (Intel Xeon 6975P-C).", "r²SCAN single point with band energies (28 atoms, 108 k-points, bands at 4 k-points, spin-polarised): 36 s on 16 vCPUs (AMD EPYC).", "Together these used 4.4 vCPU-hours."]}}